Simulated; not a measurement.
{"formula": "Rb2Pb2S3", "space_group": "C2/c", "property": "Bader charges", "method": {"name": "r²SCAN+rVV10, with Bader's analysis of the density", "program": "our DFT code", "known_error": "In our tests on over 100 crystals, our DFT code's and VASP's mean charges of an element differed by 0.01 e in the median, and by about 0.3 e at most, in perchlorates, where our DFT code's match a calculation with all the electrons."}, "notes": ["Sites are numbered by element in the order of the structure's list, and are given only where an element's atoms differ by 0.05 e or more.", "A Bader charge is not an oxidation state: in a salt it's usually smaller, and in an alloy it also counts how the atoms share the space.", "Our own script averages the atoms' charges, and gives any maximum of the density on a bond between two like atoms of a non-metal or metalloid to those atoms.", "The values leave out spin–orbit coupling."], "caution": "The crystal's structure or ground state is in some doubt; see the notes after the results.", "structure": {"cell": {"a": 11.861, "b": 10.932, "c": 7.557, "beta": 114.23}, "sites": [["Rb", "8f", 0.0874, 0.1856, 0.0363], ["Pb", "8f", 0.1618, 0.4204, 0.4801], ["S", "4e", 0, 0.5808, 0.25], ["S", "8f", 0.2041, 0.0767, 0.7515]], "relaxed_in": "r²SCAN+rVV10", "starting_structure": "a calculated one from the Open Quantum Materials Database"}, "values": {"mean_charges_e": {"Rb": 0.8, "Pb": 0.84, "S": -1.09}, "charges_of_unlike_sites_e": {"S1": -1.04, "S2": -1.12}, "mean_basin_volumes_Å3": {"Rb": 28.6, "Pb": 30.9, "S": 34.4}}, "ground_state": {"method": "r²SCAN+rVV10", "program": "our DFT code", "energy_above_hull_meV_per_atom": 0, "magnetic_order": "none"}, "notes_on_the_results": {"notes": ["The remaining notes are on the crystal's structure and ground state.", "Spin–orbit coupling narrows the gap in r²SCAN+rVV10 little, if at all. In our tests on such compounds of Pb, Bi or Po, that gap was typically 20 to 30% narrower than HSE06's, which may itself be too wide."]}, "run_times": {"this_property": ["Our DFT code, r²SCAN+rVV10 single point with Bader charges (14 atoms, 100 k-points): 19 s on 16 vCPUs (Intel Xeon)."]}}